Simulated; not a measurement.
{"formula": "BaCa2RhO5", "space_group": "Immm", "property": "band gap", "method": {"name": "HSE06, without phonons or spin–orbit coupling", "program": "dft", "known_error": "In our one test on a magnet of a 4d or 5d metal HSE06's gap was about 2 eV wider than the measured one, and in 44 magnetic insulators of 3d metals it missed by 0.7 eV on average."}, "notes": ["Whether the gap is direct is judged in the zone of the magnetic cell, which is 4 times as large as the crystal's primitive cell and folds its bands.", "An atomic sphere holds only a third to three quarters of a 4d or 5d ion's spin.", "The remaining notes are on the crystal's structure and ground state.", "r²SCAN can choose the wrong magnetic order, or give one to a crystal that really has none."], "caution": "Some of these results are doubtful; see the notes after them.", "values": {"band_gap_eV": 1.5, "gap_type": "indirect", "least_direct_gap_eV": 1.58, "sizes_of_the_largest_moments_within_atomic_spheres_μB": {"Rh": 0.51, "O": 0.26}}, "structure": {"cell": {"a": 3.774, "b": 5.823, "c": 11.277}, "sites": [["Ba", "2a", 0, 0, 0], ["Ca", "4j", 0.5, 0, 0.2862], ["Rh", "2c", 0.5, 0.5, 0], ["O", "2d", 0.5, 0, 0.5], ["O", "8l", 0, 0.2344, 0.3648]], "relaxed_in": "r²SCAN", "starting_structure": "a calculated one, made by putting other elements into a structure from the Materials Project or the Crystallography Open Database and relaxing it with the learned potential PET-OMat"}, "ground_state": {"method": "r²SCAN", "program": "dft", "energy_above_hull_meV_per_atom": 17, "band_gap_eV": 0.24, "magnetic_order": "antiferromagnetic"}, "notes_on_the_results": {"notes": ["HSE06's state is the lower of two that were found with the d or f orbitals filled differently, by 9 meV per atom.", "HSE06 can hold up moments and open a false gap in a compound of a 4d or 5d metal that is really a metal, as many ruthenates and molybdates are.", "The remaining notes are on the crystal's structure and ground state.", "In its magnetic order, a distortion shifts atoms by up to 0.02 Å, which is averaged out in the structure that is given.", "The ground state leaves out spin–orbit coupling, which is strong on Rh, and can change or remove the moments, and with them the order and any gap."]}, "run_times": {"this_property": ["HSE06 single point with band energies (36 atoms, 15 k-points, bands at 7 k-points, spin-polarised): 1.7 min on 16 vCPUs (AMD EPYC).", "PBEsol+U single point, 6 runs (36 atoms, 9 k-points, spin-polarised): 17 to 39 s each on 4 vCPUs (AMD EPYC), summing to 2.5 min.", "PBEsol+U search for the lowest filling of the orbitals (36 atoms, 9 k-points, spin-polarised, light settings): 11 min on 4 vCPUs (AMD EPYC).", "HSE06 single point with band energies, 2 runs (36 atoms, 15 k-points, bands at 7 k-points, spin-polarised): 14 to 18 min each on 16 vCPUs (AMD EPYC).", "Together these used 10 vCPU-hours."]}}